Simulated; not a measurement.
{"material": "amorphous Si₀.₉Sc₀.₁O₁.₉₅ on InAlAs₂", "family": "amorphous insulators on silicon, germanium and other cubic channels", "design": {"channel": "InAlAs2", "host": "Si", "guest": "Sc", "share": 0.1, "nitrogen": 0}, "what": "one cell of amorphous Si₀.₉Sc₀.₁O₁.₉₅", "formula": "Sc4O76Si35", "method": "Quenched from the melt with the learned potential PET-MAD, which also gave the vibrations, and relaxed with its cell in r²SCAN (our DFT code). The gap with vibrations is from one snapshot, so its difference from the gap at rest is noisy. A gap is at Γ. It passes over one filled level for every 20 anions, and up to as many empty ones that are spread over fewer than ten atoms. The optical permittivity is from r²SCAN in VASP.", "check_against_measurements": {"summary": "This method failed its check, against internal photoemission from one group on 12 channels and photoemission from seven groups on silicon. Between channels, a change in the insulator's conduction edge over the channel's valence edge was 0.68 eV off (root mean square), where 0.5 was allowed and predicting no change gives 0.70. A change of insulator was 0.69 eV off for electrons, against 0.64, and 0.87 for holes, against 0.92. Without silica, both were about twice as far off as predicting no change. Against internal photoemission, the conduction edges of insulators other than silica lay 0.5 eV too low on silicon, on average, and 0.5 eV too high on germanium. Barriers for holes were 0.7 eV too high on average, and Al₂O₃'s and HfO₂'s on silicon 0.9 to 2.3 eV too high. Nine of the alloy channels weren't compared, SiGe among them. The channel's gap, which the barrier for electrons subtracts, is unchecked, as are the density, the permittivity and the bonds.", "properties": {}}, "caveats": ["By our own rule, a cell is partly crystallised if its cations' strongest Bragg peak is over half a perfect crystal's. Glassy ones have 0.15 to 0.4 of it, and some lie between.", "The hybrid's gaps of these glasses can miss those of real films by about 2 eV either way. Silica's is 9.9 eV against a measured 8.9 (Afanas'ev and Stesmans, 2000)."], "quench_ps": 13.8, "partly_crystallised": false, "density_g_cm3": 2.404, "optical_permittivity_zz": 2.285, "gap_ev": {"r2scan": 5.609, "hse06": 7.21, "dielectric_dependent_pbe0": 9.474, "dielectric_dependent_pbe0_with_vibrations": 9.824}, "cations": {"Sc": {"anions_around": 4.5, "median_bond_angstrom": 1.983}, "Si": {"anions_around": 4.0, "median_bond_angstrom": 1.616}}, "largest_force_left_ev_angstrom": 0.022, "structure_from_learned_potential": {"lattice_angstrom": [[11.846, 0.0, 0.0], [0.0, 11.846, 0.0], [0.0, 0.0, 11.846]], "sites_fractional": [["O", 0.7389, 0.3072, 0.6218], ["Si", 0.1882, 0.8182, 0.9236], ["Si", 0.4345, 0.1342, 0.7376], ["O", 0.184, 0.8701, 0.2462], ["O", 0.8961, 0.722, 0.883], ["O", 0.5234, 0.4237, 0.52], ["O", 0.5848, 0.831, 0.3427], ["Si", 0.7368, 0.4052, 0.2955], ["O", 0.244, 0.6597, 0.4247], ["O", 0.2943, 0.0321, 0.3602], ["O", 0.7866, 0.8838, 0.6483], ["O", 0.1215, 0.0961, 0.5439], ["O", 0.4102, 0.5429, 0.0733], ["O", 0.66, 0.699, 0.6659], ["O", 0.4222, 0.7649, 0.0501], ["Si", 0.4519, 0.3136, 0.5569], ["O", 0.1784, 0.2527, 0.9857], ["O", 0.9228, 0.9407, 0.9479], ["O", 0.0734, 0.6758, 0.7286], ["O", 0.9395, 0.0143, 0.7369], ["Si", 0.0951, 0.158, 0.2308], ["Si", 0.0104, 0.1153, 0.4725], ["Si", 0.5281, 0.501, 0.4058], ["O", 0.6405, 0.1752, 0.4693], ["Si", 0.9602, 0.6344, 0.7946], ["O", 0.6051, 0.4374, 0.3134], ["Si", 0.802, 0.9555, 0.0067], ["Si", 0.7379, 0.5892, 0.6776], ["Si", 0.0934, 0.4134, 0.2597], ["O", 0.8643, 0.629, 0.0824], ["O", 0.3237, 0.6717, 0.2244], ["O", 0.6949, 0.6354, 0.9469], ["O", 0.1403, 0.2838, 0.2643], ["O", 0.9231, 0.4313, 0.5753], ["O", 0.3515, 0.3755, 0.9484], ["Sc", 0.9357, 0.4503, 0.0031], ["O", 0.5054, 0.9512, 0.9755], ["O", 0.1873, 0.8665, 0.5122], ["O", 0.3705, 0.0692, 0.6423], ["Si", 0.6594, 0.8345, 0.6663], ["O", 0.7218, 0.3033, 0.2017], ["Si", 0.7944, 0.4037, 0.5426], ["O", 0.1281, 0.7615, 0.0316], ["O", 0.2853, 0.9094, 0.9596], ["Sc", 0.8034, 0.208, 0.065], ["O", 0.5998, 0.8695, 0.784], ["O", 0.1045, 0.8893, 0.8394], ["O", 0.5811, 0.6264, 0.4141], ["Si", 0.5909, 0.2535, 0.1562], ["Si", 0.5158, 0.8854, 0.4472], ["Si", 0.4551, 0.4273, 0.0186], ["Sc", 0.2589, 0.0159, 0.5194], ["O", 0.6973, 0.5028, 0.7753], ["O", 0.3989, 0.5062, 0.3619], ["O", 0.0301, 0.4322, 0.3803], ["Si", 0.2101, 0.6601, 0.7334], ["O", 0.3746, 0.9556, 0.1598], ["Si", 0.2923, 0.5813, 0.3254], ["Si", 0.8054, 0.7074, 0.9843], ["O", 0.0268, 0.1008, 0.3353], ["O", 0.2421, 0.5274, 0.7227], ["O", 0.5034, 0.0167, 0.4142], ["O", 0.7145, 0.0035, 0.912], ["O", 0.9795, 0.6772, 0.2592], ["O", 0.586, 0.881, 0.5626], ["Si", 0.6674, 0.1951, 0.6013], ["Si", 0.682, 0.5016, 0.9116], ["O", 0.0228, 0.4361, 0.1474], ["O", 0.7846, 0.3607, 0.4136], ["O", 0.1389, 0.3921, 0.5725], ["O", 0.0115, 0.1718, 0.1206], ["O", 0.9413, 0.2781, 0.9623], ["Si", 0.5886, 0.9743, 0.8708], ["O", 0.6387, 0.1931, 0.0467], ["Si", 0.5275, 0.1473, 0.3936], ["O", 0.5493, 0.6616, 0.1993], ["Si", 0.2257, 0.4021, 0.6756], ["O", 0.77, 0.4246, 0.9807], ["O", 0.7533, 0.7039, 0.2749], ["Si", 0.8446, 0.0075, 0.6395], ["O", 0.9028, 0.0402, 0.5198], ["O", 0.7277, 0.5206, 0.5595], ["O", 0.4315, 0.2307, 0.4505], ["O", 0.9783, 0.2468, 0.4908], ["O", 0.2489, 0.7181, 0.8503], ["Si", 0.3964, 0.8989, 0.0377], ["O", 0.1936, 0.0822, 0.1769], ["O", 0.1933, 0.3278, 0.7845], ["Si", 0.4297, 0.6613, 0.1343], ["O", 0.196, 0.5072, 0.2652], ["Si", 0.2629, 0.981, 0.2401], ["O", 0.3969, 0.8217, 0.4679], ["O", 0.5293, 0.2312, 0.6517], ["O", 0.357, 0.1931, 0.8327], ["O", 0.5452, 0.1807, 0.2631], ["O", 0.5557, 0.4557, 0.9327], ["Si", 0.6211, 0.7057, 0.307], ["Si", 0.2702, 0.2845, 0.8889], ["Si", 0.2749, 0.7668, 0.508], ["Si", 0.0233, 0.3737, 0.503], ["O", 0.0617, 0.0986, 0.9003], ["Sc", 0.1263, 0.732, 0.1923], ["O", 0.7344, 0.0931, 0.6589], ["O", 0.3443, 0.3494, 0.6273], ["O", 0.8183, 0.5019, 0.2501], ["O", 0.5401, 0.0801, 0.8005], ["O", 0.8111, 0.0494, 0.1025], ["O", 0.7656, 0.8262, 0.039], ["Si", 0.8591, 0.6316, 0.2228], ["Si", 0.0071, 0.9835, 0.8519], ["O", 0.4971, 0.3463, 0.1216], ["O", 0.8676, 0.6229, 0.6951], ["Si", 0.0517, 0.1998, 0.9897], ["O", 0.285, 0.7146, 0.6335], ["O", 0.9874, 0.5237, 0.8676]]}, "structure_after_r2scan": {"lattice_angstrom": [[11.725, -0.136, 0.189], [-0.136, 12.076, 0.038], [0.189, 0.038, 11.61]], "sites_fractional": [["O", 0.7318, 0.3111, 0.6229], ["Si", 0.1939, 0.8246, 0.9178], ["Si", 0.4343, 0.1342, 0.7444], ["O", 0.1752, 0.8724, 0.2623], ["O", 0.8955, 0.7276, 0.8734], ["O", 0.5267, 0.4183, 0.5151], ["O", 0.6072, 0.8346, 0.3532], ["Si", 0.7351, 0.4076, 0.2899], ["O", 0.2284, 0.6617, 0.4174], ["O", 0.2925, 0.0369, 0.3636], ["O", 0.7705, 0.8891, 0.6439], ["O", 0.1157, 0.0937, 0.5485], ["O", 0.4265, 0.5442, 0.0793], ["O", 0.6565, 0.6989, 0.6675], ["O", 0.4218, 0.764, 0.0442], ["Si", 0.452, 0.3113, 0.5587], ["O", 0.1782, 0.2488, 0.9914], ["O", 0.9285, 0.9424, 0.9573], ["O", 0.0787, 0.681, 0.7185], ["O", 0.9331, 0.0052, 0.7387], ["Si", 0.0933, 0.1538, 0.2263], ["Si", 0.0066, 0.1161, 0.4762], ["Si", 0.529, 0.5056, 0.4066], ["O", 0.6399, 0.1709, 0.4716], ["Si", 0.9598, 0.6412, 0.7831], ["O", 0.6052, 0.4494, 0.3049], ["Si", 0.8005, 0.952, 0.0089], ["Si", 0.7405, 0.5959, 0.6714], ["Si", 0.0982, 0.4053, 0.2535], ["O", 0.8733, 0.6349, 0.077], ["O", 0.3186, 0.669, 0.2195], ["O", 0.6949, 0.6333, 0.952], ["O", 0.1414, 0.2777, 0.2537], ["O", 0.9197, 0.4306, 0.575], ["O", 0.3479, 0.3835, 0.9553], ["Sc", 0.9397, 0.4502, 0.9971], ["O", 0.5148, 0.955, 0.9908], ["O", 0.1942, 0.8654, 0.5213], ["O", 0.364, 0.0708, 0.6526], ["Si", 0.6461, 0.8314, 0.6703], ["O", 0.7186, 0.3035, 0.2007], ["Si", 0.7898, 0.4073, 0.5413], ["O", 0.1344, 0.7709, 0.0324], ["O", 0.2967, 0.9117, 0.9507], ["Sc", 0.8048, 0.1987, 0.0682], ["O", 0.5924, 0.8652, 0.7946], ["O", 0.11, 0.8965, 0.8366], ["O", 0.5835, 0.6288, 0.4192], ["Si", 0.5887, 0.2525, 0.1546], ["Si", 0.5156, 0.8822, 0.4462], ["Si", 0.458, 0.428, 0.0216], ["Sc", 0.2553, 0.0177, 0.5277], ["O", 0.7091, 0.5083, 0.7738], ["O", 0.3977, 0.5172, 0.3711], ["O", 0.0302, 0.4208, 0.3767], ["Si", 0.2147, 0.6609, 0.7271], ["O", 0.3688, 0.9457, 0.165], ["Si", 0.2884, 0.5798, 0.3255], ["Si", 0.8066, 0.7084, 0.9821], ["O", 0.0231, 0.1022, 0.3368], ["O", 0.2394, 0.5288, 0.7243], ["O", 0.5028, 0.0123, 0.4172], ["O", 0.7215, 0.0008, 0.9068], ["O", 0.9871, 0.6669, 0.2605], ["O", 0.5601, 0.8731, 0.575], ["Si", 0.6668, 0.1959, 0.6043], ["Si", 0.687, 0.503, 0.9119], ["O", 0.0318, 0.4329, 0.1395], ["O", 0.7786, 0.3638, 0.4107], ["O", 0.1368, 0.3912, 0.5755], ["O", 0.0062, 0.1625, 0.1178], ["O", 0.9411, 0.2773, 0.9619], ["Si", 0.5907, 0.9741, 0.875], ["O", 0.6401, 0.1931, 0.0438], ["Si", 0.5259, 0.1421, 0.3971], ["O", 0.5481, 0.6788, 0.2045], ["Si", 0.2242, 0.4049, 0.6782], ["O", 0.7736, 0.4298, 0.9823], ["O", 0.7596, 0.6968, 0.2742], ["Si", 0.8366, 0.0078, 0.6429], ["O", 0.8961, 0.04, 0.5196], ["O", 0.7275, 0.5239, 0.5548], ["O", 0.4301, 0.2241, 0.4563], ["O", 0.9756, 0.2442, 0.4999], ["O", 0.2508, 0.7246, 0.8427], ["Si", 0.3985, 0.8964, 0.0395], ["O", 0.1911, 0.0755, 0.1752], ["O", 0.1937, 0.331, 0.7914], ["Si", 0.4335, 0.6651, 0.1334], ["O", 0.2063, 0.4919, 0.266], ["Si", 0.2576, 0.9803, 0.2462], ["O", 0.397, 0.8115, 0.4404], ["O", 0.5262, 0.2302, 0.6565], ["O", 0.3624, 0.2013, 0.8405], ["O", 0.5428, 0.1775, 0.2638], ["O", 0.5596, 0.4508, 0.9287], ["Si", 0.6275, 0.7097, 0.3115], ["Si", 0.2725, 0.2891, 0.8944], ["Si", 0.2751, 0.7651, 0.4992], ["Si", 0.0215, 0.3701, 0.5053], ["O", 0.0594, 0.1036, 0.8896], ["Sc", 0.1312, 0.737, 0.1959], ["O", 0.734, 0.0994, 0.6658], ["O", 0.3434, 0.3529, 0.6279], ["O", 0.8244, 0.4979, 0.239], ["O", 0.5375, 0.075, 0.8039], ["O", 0.7998, 0.0428, 0.108], ["O", 0.7626, 0.8235, 0.0375], ["Si", 0.8655, 0.6275, 0.2194], ["Si", 0.0086, 0.9841, 0.8508], ["O", 0.4949, 0.3423, 0.1221], ["O", 0.8712, 0.6357, 0.6791], ["Si", 0.0496, 0.1985, 0.9853], ["O", 0.2966, 0.7063, 0.6218], ["O", 0.98, 0.5306, 0.8563]]}, "run_times": ["r²SCAN and HSE06 on the channel's crystal in our DFT code (8 atoms): 322 s on 16 vCPUs (Intel Xeon).", "melt, quench and vibrations of the glass with PET-MAD, 6 runs (115 atoms): 929 to 3,135 s each on 4 vCPUs (AMD EPYC, Intel Xeon).", "r²SCAN relaxation of the glass in our DFT code, 6 runs (115 atoms): 183 to 496 s each on 16 vCPUs (AMD EPYC, Intel Xeon).", "levels of the glass in our DFT code, once with HSE06 and twice with dielectric-dependent PBE0, 6 runs (115 atoms): 244 to 432 s each on 16 vCPUs (AMD EPYC, Intel Xeon).", "melt and quench of the insulator on the channel with PET-MAD, 10 runs (262 atoms): 617 to 1,680 s each on 16 vCPUs (AMD EPYC, Intel Xeon).", "r²SCAN relaxation of the stack in our DFT code, 10 runs (262 atoms): 230 to 549 s each on 16 vCPUs (AMD EPYC, Intel Xeon)."]}